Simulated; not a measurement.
{"step": "Ir(acac)(CO)2* → Ir(acac)(CO)* + CO*", "covered_by": "NH*, 9 in the cell, or 5.6 a nm²", "abbreviations": {"acac": "acetylacetonate, C5H7O2"}, "face": "Ir(111)", "about": "Part of a network of reactions for the thermal atomic layer deposition of Ir on itself. The slab was cut from the crystal at rev-vdW-DF2's lattice (a = 3.859 Å), and is 11.1 Å thick, with its lowest 67% of atoms held. In rev-vdW-DF2's tests of this slab with Cl, CO and an adatom, a finer k-mesh than the energies' moved an energy of adsorption by up to 0.02 eV (1.0%), a wider cell (where the site was the same) by 0.05 eV (2.3%), and more held layers by 0.06 eV (2.9%), where the percentages are of those energies' mean size.", "method": "Plane-wave PAW DFT in our DFT code. rev-vdW-DF2 made the structures and vibrations, from starts that learned potentials proposed, and r²SCAN+rVV10, optB88-vdW and RPBE are single points on those structures. optB88-vdW is close kin to rev-vdW-DF2, so their agreement shows little. RPBE has no dispersion, so it binds large fragments too weakly, to the slab and to each other. A star marks what is adsorbed. Energies are electronic, with no zero-point energy unless they say so. PET-MAD ran with D3 dispersion. The slab is Ir150, with its lowest 100 atoms held, in a cell of 1.61 nm² by 30 Å, with a dipole correction. Its k-mesh is 2×2 shifted for structures and 3×3 shifted for energies, which are extrapolated from a Gaussian smearing of 0.2 eV. Each energy had a search for lower electronic states. rev-vdW-DF2's also tested for a magnet, and the other methods have spin only where it found one. In a bond or a structure the slab's atoms are marked (s) and the layer's (l), and z is from the slab's highest atom under the layer alone. Atoms count as bonded within 1.22 times the sum of their covalent radii plus 0.1 Å, and hollows of different stacking aren't told apart. Wavenumbers are with the slab held still, so by the reduced mass the stretch of a bond to one of its atoms is too low, by up to about half where that atom is much the lighter. The layer is held still too, so the stretch of a heavy atom's bond to one of its light atoms can be several times too low. The layer's copies are spectators, and whatever the equation names is added to them. Every structure has that same count, which stay whole on the slab but are arranged anew, and its energy is taken against the layer alone, as its own search arranged it, which needn't be the lowest way. What is added can squeeze the spectators into the rest of a small cell, which can cost more than on a wide face at this coverage. Only a metal atom that is added, bare or in a complex, may bond to spectators, and not if one of its ligands is their like. Any other bond to one counts as another species, and so as another step. Whether such a layer would form, or last at a process's temperature, isn't tested here. Each reactant and product is at its lowest found, in a cell of its own with the whole layer. But Ir(acac)(CO)2* was sought by landing the free molecule, so a lower form may lie behind a barrier. A path may pass through such a form, and the values still count from the given one.", "the_layer_alone_in_rev-vdW-DF2": {"copies_by_their_bonds": {"N to 3 Ir": 9}}, "search": "The learned potential PET-MAD began 18 scans and 40 guesses with the bonds half made, tried tops in 64 further arrangements of the spectators, and refined the lowest. DFT tried 2 of its lowest paths, and a lower one may exist. Moves between sites, of the spectators too, are taken to be faster than the step.", "known_errors": ["Against 15 barriers of small molecules on Ru, Rh, Ir and NiAl, derived from measurements (three are those of functionals that match molecular beams, one of them RPBE), the mean absolute error was 0.41 eV (46% of the mean size) in rev-vdW-DF2, 0.50 (55%) in r²SCAN+rVV10, 0.35 (39%) in optB88-vdW and 0.16 (18%) in RPBE. On average rev-vdW-DF2 put the 7 from the gas 0.56 eV (77%) too low, the 5 splittings on the surface 0.29 eV (31%) too low and the 3 recombinations 0.28 eV (22%) too high. In rev-vdW-DF2, 29 differences between them of over 0.2 eV (0.87 on average) were 58% off, and 86% had the right sign. So rev-vdW-DF2 missed our pass mark (0.2 eV and 25%, with differences under 50% off and 85% right in sign). RPBE met it. Trends between faces are barely tested. No measured case had a halogen, a precursor or a large ligand, or was on Mo or a silicide.", "In all 26 whole reactions that were checked against tabulated enthalpies (of metal halides, carbonyls and RuO₄), all four methods put the way from the gaseous precursor to the film too far uphill, by a mean 1.6 to 1.9 eV a molecule (47% to 57% of the mean size). Their spread doesn't show this error, and how it's shared among the steps is unknown.", "That check is of clean faces. Among spectators only two values were checked, water's binding among O on Ru and CO's barrier to burning among O on Rh (with 0.44 of a layer, against the measured 0.5), and the mean absolute error was 0.18 eV (20% of the mean size) in rev-vdW-DF2, 0.33 (37%) in r²SCAN+rVV10, 0.18 (21%) in optB88-vdW and 0.27 (30%) in RPBE. These are too few for a pass.", "A lower arrangement may exist. A fragment that is no step's reactant has seldom had such a start.", "Of 161 random states and tops on covered faces, a search twice as long from another seed found one lower by over 0.1 eV for 29 (18%), by 1.12 eV at most, and only a higher one for 25. It found one for 1 of the 2 that had none.", "In 14 random cases with no spin in the narrower cells, VASP's r²SCAN+rVV10 gave the saddles' heights over their two ends within 0.008 eV of this program's on average (1.0% of their mean size), and 0.04 eV at worst."], "outcome": "The top is a saddle that was converged on DFT's forces, with a negative curvature along its mode. DFT relaxations from its two sides gave the structures before and after it. Those could stop at 0.05 eV/Å, so either may be a shelf and no true minimum.", "top_above_the_reactants_eV": {"covered": {"rev-vdW-DF2": 0.77, "r²SCAN+rVV10": 0.83, "optB88-vdW": 0.74, "RPBE": 0.53, "range": "0.30 eV, 42% of their mean size (0.09 eV without RPBE)"}, "clean": {"rev-vdW-DF2": 0.42, "r²SCAN+rVV10": 0.35, "optB88-vdW": 0.45, "RPBE": 0.79}}, "top_above_the_free_molecule_eV": {"covered": {"rev-vdW-DF2": -1.62, "r²SCAN+rVV10": -2.13, "optB88-vdW": -1.72, "RPBE": 0.44, "range": "2.57 eV, 174% of their mean size (0.51 eV without RPBE)", "signs": "differ, but only by RPBE's"}, "clean": {"rev-vdW-DF2": -2.57, "r²SCAN+rVV10": -3.22, "optB88-vdW": -2.55, "RPBE": -0.18}}, "rise_of_the_top_from_the_clean_face_eV": {"rev-vdW-DF2": 0.95, "r²SCAN+rVV10": 1.08, "optB88-vdW": 0.83, "RPBE": 0.62, "range": "0.46 eV, 53% of their mean size (0.25 eV without RPBE)", "signs": "agree"}, "entrance": "PET-MAD pressed the molecule through the layer onto the slab and lifted it off in several ways, and DFT relaxed only the highest point of the lowest one or two, with the height of its centre held and springs that keep its bonds from stretching far, which can raise it. A point whose layer then moved by over 0.8 Å is passed over, so the easiest way in may be lower. It lay 3.1 Å from the slab, and at -0.62 eV against the free molecule in rev-vdW-DF2. So no clear barrier over the gas was seen, but the potential may hide one further in.", "rates": {"about": "By transition-state theory, at kT/h over the highest in free energy of the top and the two sides, with no tunnelling, diffusion or count of equivalent paths. Where two fragments meet, a constant is per site, and is to be multiplied by both coverages. The adsorbate's atoms vibrate harmonically on a rigid slab, with imaginary modes and those under 50 cm⁻¹ raised to that, which understates the entropy of what is loosely bound. They leave out the layer's own vibrations and the entropy of its arrangements. The products apart have no energy here, so no rise to them is counted.", "°C": [200, 300, 400], "forward": {"rev-vdW-DF2_zero_point_change_to_the_top_eV": -0.02, "rev-vdW-DF2_prefactor_over_the_top_at_300_°C_per_s": "1.7e+13", "log10_rate_constant_per_s": {"rev-vdW-DF2": [5.3, 6.7, 7.7], "r²SCAN+rVV10": [4.6, 6.1, 7.2], "optB88-vdW": [5.6, 6.9, 7.9], "RPBE": [7.8, 8.8, 9.5], "range": [3.2, 2.7, 2.3], "range_without_RPBE": [1.0, 0.8, 0.7]}}, "from_the_gas": {"about": "Of an ideal gas that is trapped at every collision, and then either leaves or takes this step, on 15 sites a nm². It assumes a free way to where the path begins, which may be a ready hole in the layer, so the real chance may be orders of magnitude lower.", "collisions_per_site_and_s_at_10_Pa": [4300.0, 3900.0, 3600.0], "log10_chance_per_collision_if_the_way_in_is_free": {"rev-vdW-DF2": [0.0, 0.0, 0.0], "r²SCAN+rVV10": [0.0, 0.0, 0.0], "optB88-vdW": [0.0, 0.0, 0.0], "RPBE": [-11.2, -10.3, -9.6], "range": [11.2, 10.3, 9.6], "range_without_RPBE": [0.0, 0.0, 0.0]}}}, "in_rev-vdW-DF2": {"apart": {"Ir(acac)(CO)2*": "Ir to 3 Ir; C to 1 Ir (×2)"}, "along_the_path": {"before": {"eV_against_the_top_on_the_structures_mesh": -0.75, "parting_Ir1–C18_Å": 2.03, "bonded": "Ir to 3 Ir; C to 1 Ir (×2)"}, "top": {"eV_against_the_top_on_the_structures_mesh": 0.0, "parting_Ir1–C18_Å": 2.86, "bonded": "Ir to 3 Ir; C to 1 Ir (×2)"}, "after": {"eV_against_the_top_on_the_structures_mesh": -0.21, "parting_Ir1–C18_Å": 3.32, "bonded": "Ir to 3 Ir; C to 1 Ir (×2)"}}, "at_the_top": {"bonds_to_the_slab_Å": {"Ir1–Ir(s)": [2.56, 2.67, 2.98], "C16–Ir(s)": [2.02], "C18–Ir(s)": [1.83]}, "own_bonds_Å": {"C2–C6": 1.51, "Ir1–O7": 2.05, "C6–O7": 1.29, "C6–C8": 1.4, "C8–C10": 1.41, "C10–C11": 1.5, "Ir1–O15": 2.08, "C10–O15": 1.29, "Ir1–C16": 1.96, "C16–O17": 1.19, "C18–O19": 1.17}, "bader_charge_e": -0.47, "bader_charges_e": {"Ir1": 0.63, "C2": 0.01, "C6": 0.73, "O7": -1.07, "C8": -0.06, "C10": 0.74, "C11": 0.01, "O15": -1.06, "C16": 0.78, "O17": -1.11, "C18": 0.91, "O19": -1.14}, "work_function_eV": {"the_layer_alone": 3.59, "with_it": 3.65}, "wavenumbers_cm-1": "59i 33 42 62 69 77 80 104 121 128 142 149 158 174 217 232 248 251 391 409 426 432 463 487 504 524 530 576 639 663 766 924 931 1002 1007 1012 1018 1177 1256 1342 1346 1371 1415 1420 1424 1440 1502 1507 1740 1911 2929 2933 2988 2997 3041 3046 3105", "to_the_nearest_spectators_Å": ["O15–H(l) 2.26", "C6–H(l) 2.48", "H12–H(l) 2.78"], "structure_Å": "Ir1 0.00 0.00 2.01; C2 -1.49 3.44 4.20; H3 -1.54 4.07 3.30; H4 -2.36 3.62 4.84; H5 -0.57 3.72 4.75; C6 -1.38 1.99 3.78; O7 -0.41 1.77 2.96; C8 -2.29 1.04 4.24; H9 -3.10 1.39 4.88; C10 -2.21 -0.35 4.01; C11 -3.27 -1.27 4.54; H12 -3.80 -1.73 3.69; H13 -3.99 -0.75 5.18; H14 -2.80 -2.09 5.11; O15 -1.28 -0.94 3.34; C16 1.15 -1.58 1.94; O17 1.66 -2.28 2.76; C18 2.58 1.24 1.95; O19 2.88 1.42 3.07; Ir(s) -1.73 -1.20 -0.10; Ir(s) -0.34 1.11 -0.27; Ir(s) 1.05 -1.33 -0.06; Ir(s) 2.35 1.10 0.14; H(l) -1.69 -2.77 2.08; H(l) -3.12 2.62 2.13; H(l) -5.71 -0.41 2.17"}}, "run_times": ["a search for a fragment's layers with the learned potential PET-MAD (200 atoms): 5,851 s on 16 vCPUs (AMD EPYC).", "anneals by molecular dynamics, and relaxations with a learned potential, and not DFT (168 atoms): 184 s on one shared H100.", "relaxations with a learned potential, and not DFT (168 atoms): 2 s on one shared H100.", "rev-vdW-DF2 relaxation of a slab in our DFT code, 5 runs (168 atoms): 226 to 724 s each on 16 vCPUs (AMD EPYC, Intel Xeon).", "a run of our DFT code that needed more memory, 3 runs (168 to 187 atoms): 270 to 416 s each on 16 vCPUs (AMD EPYC).", "rev-vdW-DF2 single point on a slab in our DFT code, with a search for lower electronic states, 3 runs (168 to 187 atoms): 961 to 3,285 s each on 32 vCPUs (AMD EPYC, Intel Xeon).", "a search for a fragment's poses with the learned potential PET-MAD (169 atoms): 3,458 s on 16 vCPUs (AMD EPYC).", "a search for a step's saddles with the learned potential PET-MAD, 2 runs (169 to 187 atoms): 2,086 to 3,943 s each on 16 vCPUs (AMD EPYC, Intel Xeon).", "a search for a fragment's poses among spectators with the learned potential PET-MAD (187 atoms): 2,451 s on 16 vCPUs (AMD EPYC).", "rev-vdW-DF2 search for a saddle and its ends in our DFT code, with the learned potential PET-MAD choosing the steps (187 atoms): 4,570 s on 16 vCPUs (Intel Xeon).", "r²SCAN+rVV10 single point on a slab in our DFT code, with a search for lower electronic states, 2 runs (168 to 187 atoms): 817 to 834 s each on 16 vCPUs (AMD EPYC).", "optB88-vdW single point on a slab in our DFT code, with a search for lower electronic states, 2 runs (168 to 187 atoms): 304 to 365 s each on 16 vCPUs (AMD EPYC).", "RPBE single point on a slab in our DFT code, with a search for lower electronic states, 2 runs (168 to 187 atoms): 168 to 330 s each on 16 vCPUs (AMD EPYC, Intel Xeon).", "rev-vdW-DF2 single point on a slab in our DFT code, with a search for lower electronic states (168 atoms): 190 s on 16 vCPUs (Intel Xeon).", "rev-vdW-DF2 force constants of an adsorbate by finite differences in our DFT code, 4 runs (187 atoms): 2,037 to 2,443 s each on 16 vCPUs (AMD EPYC, Intel Xeon)."]}